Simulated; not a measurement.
{"formula": "BiSbS3", "space_group": "C2/m", "property": "large polarons", "method": {"name": "r²SCAN+rVV10, by Fröhlich's model and Feynman's solution of it, from the band masses, the Born charges and the vibrations at Γ, with the response to a field in r²SCAN", "program": "dft", "known_error": "In our tests on six simple semiconductors and halides, the electrons' coupling lay within 20% of the value that follows from measurements in five (listed by Devreese, arXiv:cond-mat/0004497) and was half of it in CuCl (whose measured phonon we took from memory), and holes, edges of d or f bands and compounds of Pb, Bi or Po weren't tested."}, "notes": ["Spin–orbit coupling is left out. Where an edge is made of the levels of Bi or Sb, other than s levels, it can change that carrier's mass severalfold, and the other values change with the mass.", "Masses are in electron masses, at the polar phonons' energy from each band edge, and α is the Fröhlich coupling. The model leaves out short-range forces, which can trap a carrier whatever its α.", "Here k is in the reciprocal vectors of the cell that is given.", "The remaining notes are on the crystal's structure and ground state.", "Without spin–orbit coupling, a narrow gap in r²SCAN+rVV10 of a compound of Sb, Te, Hg or Tl can be too wide as well as too narrow."], "caution": "Some of these results are doubtful; see the notes after them.", "values": {"electron_frohlich_coupling": 1.5, "electron_polaron_binding_meV": 36, "electron_polaron_mass_m_e": 1.2, "hole_frohlich_coupling": 1.24, "hole_polaron_binding_meV": 30, "hole_polaron_mass_m_e": 0.77, "mean_longitudinal_polar_phonon_meV": 23}, "structure": {"cell": {"a": 17.034, "b": 3.859, "c": 7.879, "beta": 99.75}, "sites": [["Bi", "4i", 0.2234, 0, 0.2393], ["Sb", "4i", 0.4461, 0, 0.3], ["S", "4i", 0.0275, 0, 0.2209], ["S", "4i", 0.1825, 0, 0.5975], ["S", "4i", 0.3396, 0, 0.0383]], "relaxed_in": "r²SCAN+rVV10", "starting_structure": "a calculated one from the Alexandria database"}, "ground_state": {"method": "r²SCAN+rVV10", "program": "dft", "energy_above_hull_meV_per_atom": 89, "magnetic_order": "none"}, "notes_on_the_results": {"notes": ["ε∞ is 11.98 and ε₀ is 42.0, and 1/ε∞ − 1/ε₀, as a mean over directions, is 0.0582. The longitudinal polar modes that screen most lie between 6 and 40 meV. One mean stands for them only roughly.", "Electrons, at a point near k = (0.99, 0.43, −0.49): the conductivity mass is 0.89, and α uses ⟨√m⟩² = 1.1. Summed over the polar modes, α is 1.50, and with a mean phonon of 24 meV the length √(ħ/2mω) is 12.3 Å. The polaron is bound by 36.1 meV, and its mass is 1.2. Another valley at a point near k = (0.5, 0, −0.08), 0.07 eV further from the gap, is left out.", "Holes, at a point near k = (0, 0.04, 0.5): the conductivity mass is 0.59, and α uses ⟨√m⟩² = 0.67. Summed over the polar modes, α is 1.24, and with a mean phonon of 23 meV the length √(ħ/2mω) is 15.6 Å. The polaron is bound by 29.5 meV, and its mass is 0.77. With the band's anisotropy, the coupling adds to the polaron's mass, to first order, as α = 1.44 would in a round band. By direction and band, the masses run from about 0.28 to 1.3 or more, so one mass stands for them only roughly.", "Each band within 0.12 eV of an edge is calculated out to 0.4 Å⁻¹ from it, and interpolated smoothly between the calculated directions. The conductivity mass is from the carriers' mean squared speed in those bands, by Boltzmann's weights. Their kT is set to two fifths of the phonons' energy, so that a parabolic band's current would be carried at that energy.", "For the coupling and the range of masses, a band is taken as a parabola in each direction, which understates α and the polaron's mass where it flattens further out. Where it doesn't reach the phonons' energy, the parabola is fitted where it comes nearest to that, and is rough. In the coupling, a split-off band counts by its Boltzmann factor at 300 K, or is left out if it's over 0.04 eV away and flat in some direction. A polaron's mass is the conductivity mass times the factor that Feynman's whole solution gives for the ellipsoid that best fits its band.", "With so narrow a calculated gap, ε∞ and a light band's mass can be far off, and the polarons' values with them.", "The remaining notes are on the crystal's structure and ground state.", "Another structure of this formula, one from the Materials Project in space group Pnma, lies 87 meV per atom below the crystal."]}, "run_times": {"this_property": ["r²SCAN+rVV10 finite-difference Γ-point phonons with their ground state, 2 runs (10 atoms): 1.9 min (96 k-points) and 7.2 min (392 k-points) on 16 vCPUs (Intel Xeon).", "r²SCAN DFPT permittivity and Born charges with their ground state (10 atoms, 96 k-points, further k-points of its own for the field's response): 42 s on 16 vCPUs (AMD EPYC).", "r²SCAN+rVV10 single point with band energies, 3 runs (10 atoms, 96 k-points): from 9 s (bands at 29 k-points) to 21 s (bands at 197 k-points) on 16 vCPUs (Intel Xeon), summing to 46 s.", "r²SCAN+rVV10 single point with band energies, 5 runs (10 atoms, 96 k-points): from 14 s (bands at 1 k-point) to 19 s (bands at 20 k-points) on 4 vCPUs (Intel Xeon), summing to 80 s.", "Together these used 2.9 vCPU-hours."]}}